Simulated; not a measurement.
{"formula": "RbSnGeTe3", "space_group": "Cmcm", "property": "Mössbauer parameters", "of": {"nucleus": "119Sn"}, "method": {"name": "r²SCAN+rVV10", "program": "dft", "known_error": "In our tests its isomer shifts missed 27 measured ones by 0.12 mm/s on average, and its splittings were typically a quarter off, and too large for tin(II)."}, "notes": ["The parameters are for atoms at rest. Velocities are for the γ ray of 23.87 keV. The splitting has the sign of eQVzz, for the excited level's tabulated quadrupole moment Q of −132 mb (Stone, IAEA, INDC(NDS)-0833, 2021).", "The isomer shift is against CaSnO₃ or SnO₂, from the density at the nucleus by a straight line that is fitted to the measured shifts of 27 sites. How well it ranks similar crystals hasn't been tested.", "Spin–orbit coupling is left out, which can move the gradients at and beside Sn and Te. In our tests it moved some heavy elements' by next to nothing, and Bi's in Bi₂Se₃ by over half."], "values": {"sites": {"Sn": {"isomer_shift_mm_per_s": 3.64, "quadrupole_splitting_mm_per_s": 0.39, "Vzz_1e21_V_per_m2": -4.7, "asymmetry": 0.2, "Vzz_axis": "along c"}}}, "structure": {"cell": {"a": 4.918, "b": 14.697, "c": 11.864}, "sites": [["Rb", "4c", 0, 0.2533, 0.25], ["Sn", "4a", 0, 0, 0], ["Ge", "4c", 0, 0.5267, 0.25], ["Te", "4c", 0, 0.9412, 0.25], ["Te", "8f", 0, 0.3672, 0.5693]], "relaxed_in": "r²SCAN+rVV10", "starting_structure": "a calculated one from the Open Quantum Materials Database"}, "ground_state": {"method": "r²SCAN+rVV10", "program": "dft", "energy_above_hull_meV_per_atom": 42, "magnetic_order": "none"}, "notes_on_the_results": {"notes": ["By Löwdin's projections, Sn's valence shell holds 1.91 s and 1.88 p electrons, of which the p orbital along the axis of Vzz holds 0.64 electrons, and the two across it 0.62 each on average. These counts move charge from anions to cations, so they compare only between sites with like neighbours, and to about 0.03 electron. In our tests an imbalance of under 0.2 electron followed the gradient poorly. In a few test crystals an s electron was worth about +3.6 mm/s of shift, and a p electron −0.4."]}, "run_times": {"this_property": ["r²SCAN+rVV10 single point with electric field gradients, 2 runs (12 atoms): 13 s (240 k-points) and 36 s (432 k-points) on 16 vCPUs (Intel Xeon).", "r²SCAN+rVV10 single point (12 atoms, 240 k-points): 38 s on 16 vCPUs (Intel Xeon).", "Together these used 23 vCPU-minutes."]}}